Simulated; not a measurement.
{"formula": "Ba2InZrTe5", "space_group": "Cmc2_1", "property": "relaxed structure and formation energy", "method": {"name": "r²SCAN+rVV10", "program": "dft"}, "notes": ["A learned potential took the relaxation's first steps, and DFT finished it. No distortion of lower symmetry was looked for, except any that an order of spins or orbitals brings, so the crystal may be unstable against one.", "The values with spin–orbit coupling rest on a further run, with no atom moved and the spins started along c. All the others leave it out.", "The hull is built from a list of measured and predicted phases of these elements, in the same method. Most of those were relaxed by a learned potential and then loosely by DFT, which in a few left the potential's cell as it was.", "In our tests the cohesive energies of 22 transition metals missed by 0.4 eV per atom on average, and a compound carries its elements' errors in proportion.", "A label such as Ba1 counts that element's sites, in the structure's order.", "The formation energy is relative to bcc Ba, fcc In, ω-Zr (lower in r²SCAN+rVV10 than its usual form) and trigonal Te.", "Our list of phases has no other structure of this formula, so none was compared.", "r²SCAN+rVV10 can give a metal moments that are too large, or that the real one lacks, and can choose the wrong order."], "caution": "Some of these results are doubtful; see the notes after them.", "structure": {"cell": {"a": 4.518, "b": 19.964, "c": 14.024}, "sites": [["Ba", "4a", 0, 0.1194, 0], ["Ba", "4a", 0, 0.1362, 0.3796], ["In", "4a", 0, 0.4454, 0.2505], ["Zr", "4a", 0, 0.2116, 0.6697], ["Te", "4a", 0, 0.0536, 0.6321], ["Te", "4a", 0, 0.2906, 0.035], ["Te", "4a", 0, 0.3087, 0.3171], ["Te", "4a", 0, 0.3539, 0.6857], ["Te", "4a", 0, 0.4938, 0.9245]], "relaxed_in": "r²SCAN+rVV10", "before_relaxation": {"source": "a calculated one from the Alexandria database", "space_group": "Cmc2_1", "cell": {"a": 4.514, "b": 20.11, "c": 14.364}, "sites": [["Ba", "4a", 0, 0.116, 0], ["Ba", "4a", 0, 0.1372, 0.374], ["In", "4a", 0, 0.4515, 0.2467], ["Zr", "4a", 0, 0.2106, 0.6646], ["Te", "4a", 0, 0.0597, 0.6244], ["Te", "4a", 0, 0.2869, 0.0301], ["Te", "4a", 0, 0.309, 0.3073], ["Te", "4a", 0, 0.3536, 0.6832], ["Te", "4a", 0, 0.4915, 0.9259]]}}, "values": {"formation_energy_eV_per_atom": -1.328, "energy_above_hull_meV_per_atom": 62, "cohesive_energy_eV_per_atom": 4.17, "band_gap_eV": 0.0, "states_at_fermi_level_per_eV_per_atom": 0.21, "unenhanced_sommerfeld_coefficient_mJ_per_K2_per_mol_of_atoms": 0.51, "density_g_per_cm3": 5.87, "volume_Å3_per_atom": 35.14, "magnetic_order": "antiferromagnetic", "kind_of_order_is_decided_in_this_method": true, "net_moment_μB_per_formula_unit": 0.0, "formation_energy_with_spin_orbit_eV_per_atom": -1.322, "band_gap_with_spin_orbit_eV": 0.0, "states_at_fermi_level_with_spin_orbit_per_eV_per_atom": 0.2, "dimensions_of_bonding": 3, "is_polar": true, "nearest_neighbours_Å": {"In–Te": 2.73, "Zr–Te": 2.85, "Ba–Te": 3.45}, "neighbours": {"Ba1": "8 Te at 3.45 to 3.92 Å", "Ba2": "8 Te at 3.46 to 3.91 Å", "In": "4 Te (1 at 2.73, 2 at 2.80 and 1 at 2.88 Å) [InTe₄, with angles of 98, 101, 107 and 122°]", "Zr": "6 Te at 2.85 to 3.20 Å [ZrTe₆ octahedron, uneven bonds, angles 82 to 100°]", "Te1": "2 In at 2.80 Å (107° apart), 1 Zr at 3.20 Å and 2 Ba at 3.91 and 3.92 Å", "Te2": "2 Zr at 2.95 Å (100° apart) and 3 Ba (1 at 3.45 and 2 at 3.46 Å)", "Te3": "1 In at 2.88 Å, 2 Zr at 3.09 Å and 3 Ba (1 at 3.55 and 2 at 3.71 Å)", "Te4": "1 Zr at 2.85 Å and 4 Ba (2 at 3.49 and 2 at 3.54 Å)", "Te5": "1 In at 2.73 Å and 4 Ba (2 at 3.50 and 2 at 3.54 Å)"}, "lowest_mixture_of_other_formulas": [{"formula": "BaZrTe3", "space_group": "Pnma", "share_of_atoms": 0.556, "formation_energy_eV_per_atom": -1.481, "structure_is_from": "Alexandria"}, {"formula": "BaTe", "space_group": "Fm-3m", "share_of_atoms": 0.222, "formation_energy_eV_per_atom": -2.114, "structure_is_from": "the Materials Project"}, {"formula": "InTe", "space_group": "R3m", "share_of_atoms": 0.222, "formation_energy_eV_per_atom": -0.439, "structure_is_by_analogy": true}], "energy_above_that_mixture_meV_per_atom": 62}, "notes_on_the_results": {"notes": ["The states at the Fermi level are averaged over about 0.1 eV. Its bands overlap so little that this average may be what gives it most of them, so they and the Sommerfeld coefficient are only rough.", "Through its 8 Te, Ba1 shares faces with 3 Ba, edges with 3 Ba, 2 In and 3 Zr, and corners with 4 Ba, 2 In and 3 Zr. Through its 8 Te, Ba2 shares faces with 3 Ba and 1 Zr, edges with 3 Ba and 2 Zr, and corners with 4 Ba, 5 In and 2 Zr. Through its 4 Te, In shares edges with 2 Ba and 2 Zr, and corners with 7 Ba and 2 In (In–Te–In 107°). Through its 6 Te, Zr shares a face with 1 Ba, edges with 5 Ba, 2 In and 2 Zr, and corners with 5 Ba.", "It has no gap, as the valence and conduction bands overlap, by at least 0.20 eV.", "With spin–orbit coupling it has no gap, as the valence and conduction bands overlap by at least 0.20 eV. Without it there is none, as they overlap by at least 0.20 eV. The two overlaps come from different k-points, so a change in them needn't all be the coupling's."], "on_the_method": {"known_error": "On compounds with a large volume per atom in our tests, it missed measured formation enthalpies by 0.06 eV per atom and volumes by 1.7% on average. Its competing phases and elements may have used any of our builds. Put on one zero, their energies agreed within 0.13 meV per atom in nine of ten, but about one magnetic run in fifty ended in another state."}}, "run_times": {"relaxation_and_ground_state": ["The learned potential PET-MAD, first guess at the structure, which DFT may not use (18 atoms): 15 s on 4 vCPUs (Intel Xeon).", "r²SCAN+rVV10 single point (18 atoms, 20 k-points, spin-polarised): 52 s on 4 vCPUs (AMD EPYC).", "r²SCAN+rVV10 single point, 10 runs (light settings): from 14 s (18 atoms, 81 k-points) to 57 s (36 atoms, 40 k-points, spin-polarised) on 16 vCPUs (AMD EPYC), summing to 6.8 min.", "r²SCAN+rVV10 relaxation, 4 runs (spin-polarised): from 1.9 min (36 atoms, 72 k-points, 2 steps) to 6.7 min (18 atoms, 80 k-points, 19 steps) on 16 vCPUs (AMD EPYC), summing to 15 min.", "r²SCAN+rVV10 single point with band energies, 2 runs (36 atoms, 72 k-points, spin-polarised): 3.0 min (bands at 20 k-points) and 6.5 min (bands at 94 k-points) on 16 vCPUs (AMD EPYC).", "r²SCAN+rVV10 single point with density of states (36 atoms, 20 k-points, 160-point k-mesh for the density of states, spin-polarised): 2.4 min on 16 vCPUs (AMD EPYC).", "r²SCAN+rVV10+SOC single point with density of states (36 atoms, 20 k-points, 160-point k-mesh for the density of states): 10 min on 16 vCPUs (AMD EPYC).", "r²SCAN+rVV10+SOC single point with band energies (36 atoms, 20 k-points, bands at 13 k-points): 4.0 min on 16 vCPUs (AMD EPYC).", "Together these used 13 vCPU-hours."]}}